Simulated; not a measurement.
{"formula": "NiSO4·H2O", "space_group": "C2/c", "property": "the elastic constants, and the bulk, shear and Young's moduli, in a hybrid", "method": {"name": "small strains in a hybrid, starting from the crystal as relaxed in r²SCANh", "program": "dft", "run_in": "r²SCANh", "as_run": ["The DFT code strained the relaxed crystal in r²SCANh. Its stresses aren't corrected for its coarse k-mesh, since we make no such correction for a magnetic insulator."], "by_quantity": ["bulk modulus: r²SCANh, Hill's mean"], "in_general": "The crystal is strained slightly along each independent direction, in the hybrid that relaxed it and its own magnetic order. Each cell's atoms are relaxed on a coarse k-mesh, and r²SCAN's change of stress on a fine one corrects for that, except in a magnetic or correlated insulator, or where a strain nearly closes r²SCAN's gap. The moduli are Hill's means at 0 K. The DFT code relaxes the crystal and each strained cell's atoms, and gives the stresses. Our own scripts combine them and fit the constants."}, "notes": ["The DFT code strained the relaxed crystal in r²SCANh. Its stresses aren't corrected for its coarse k-mesh, since we make no such correction for a magnetic insulator."], "values": {"bulk_modulus_in_GPa": 69, "shear_modulus_in_GPa": 35, "Young's_modulus_in_GPa": 89}, "structure": {"cell": {"a": 6.749, "b": 7.663, "c": 7.384, "beta": 116.79}, "sites": [["Ni", "4c", 0.25, 0.25, 0], ["H", "8f", 0.0865, 0.0459, 0.7034], ["S", "4e", 0, 0.4106, 0.25], ["O", "4e", 0, 0.8787, 0.25], ["O", "8f", 0.0176, 0.3018, 0.0951], ["O", "8f", 0.2003, 0.4769, 0.8434]], "relaxed_in": "r²SCANh", "starting_structure": "a measured one from the Crystallography Open Database"}, "notes_on_the_results": {"notes": ["Elastic constants in GPa (atoms relaxed under strains of about 1%, x along a and y in the plane of a and b): C₁₁ = 168, C₁₂ = 72.4, C₁₃ = 40.7, C₂₂ = 101, C₂₃ = 35.6, C₃₃ = 101, C₄₄ = 36.6, C₅₅ = 47.8, C₆₆ = 27.3, C₁₅ = −31.1, C₂₅ = −8.5, C₃₅ = −8.0, C₄₆ = 7.5.", "A polycrystal, by Hill's mean: bulk modulus 69.4 GPa, shear modulus 34.7 GPa, Young's modulus 89.2 GPa, Poisson's ratio 0.29."]}, "run_times": {"this_calculation": ["r²SCANh relaxation in a fixed cell for the elastic constants, 9 runs (36 atoms, 12 k-points, spin-polarised): from 38 s (2 steps) to 81 s (7 steps) on 16 vCPUs, summing to 7.7 min."]}}